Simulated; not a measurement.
{"formula": "NdZn5", "space_group": "P6/mmm", "property": "electric field gradients and quadrupole couplings", "method": {"name": "r²SCAN", "program": "our DFT code", "known_error": "In our tests on 74 crystals, 83 quadrupole couplings of various elements lay typically 10% from the measured ones, and within 25% four times in five, though small ones can be far off."}, "notes": ["The gradients are for atoms at rest. Vzz is the tensor's principal value of largest size. A coupling is the size of eQVzz/h, for the isotope's tabulated quadrupole moment Q (Stone, IAEA, INDC(NDS)-0833, 2021). A site's number counts its element's sites in the structure's order.", "In our tests on five metals of lanthanides with 4f in the core, each relaxed in both codes, our DFT code's and VASP's gradients at atoms other than the lanthanide and Pt differed by up to a quarter, and small ones and their asymmetries by more.", "Any hyperfine field from the 4f moments of Nd is left out.", "The remaining notes are on the crystal's structure and ground state.", "Nd is calculated as trivalent, with its 4f electrons held in the core, so their moment and levels are left out. Its PAW file is pslibrary's, regenerated with an added f projector that was set by agreement with VASP."], "caution": "Some of these results are doubtful; see the notes after them.", "structure": {"cell": {"a": 5.352, "c": 4.166}, "sites": [["Nd", "1a", 0, 0, 0], ["Zn", "2c", "1/3", "2/3", 0], ["Zn", "3g", 0.5, 0, 0.5]], "relaxed_in": "r²SCAN", "starting_structure": "a measured one from the Crystallography Open Database"}, "values": {"sites": {"Nd": {"Vzz_1e21_V_per_m2": null}, "Zn1": {"Vzz_1e21_V_per_m2": -3.26, "asymmetry": 0.0, "Vzz_axis": "along c", "isotope": "67Zn", "quadrupole_coupling_size_MHz": 9.62, "highest_NQR_line_MHz": 2.89}, "Zn2": {"Vzz_1e21_V_per_m2": 1.11, "asymmetry": 0.51, "Vzz_axis": "at right angles to c", "isotope": "67Zn", "quadrupole_coupling_size_MHz": 3.27, "highest_NQR_line_MHz": 0.939}}}, "ground_state": {"method": "r²SCAN", "program": "our DFT code", "energy_above_hull_meV_per_atom": 0, "magnetic_order_without_4f_moments": "none"}, "notes_on_the_results": {"notes": ["In 10²¹ V/m², Vzz comes out as +0.97 (asymmetry 0.00) at Nd. That isn't given as a value, since the 4f electrons are frozen as a round shell, which leaves out their own gradient.", "At Zn2, a coarser mesh of k-points changes the gradient by 5%.", "The remaining notes are on the crystal's structure and ground state.", "Learned potentials relaxed some other structures of this formula and put them higher, and DFT didn't calculate them, so one may still be lower."]}, "run_times": {"this_property": ["Our DFT code, r²SCAN single point with electric field gradients, 2 runs (6 atoms): 14 s (2,160 k-points) and 34 s (4,500 k-points) on 4 vCPUs (AMD EPYC)."]}}